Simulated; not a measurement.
{"formula": "Sb8Se3S9", "space_group": "P-1", "property": "point defect", "of": {"defect": "S vacancy", "site": ["S", "2i", 0.4776, 0.8063, 0.2051]}, "method": {"name": "HSE06 supercell at one k-point, with the atoms held where r²SCAN+rVV10 left them after a search in PBEsol, and corrected for its size", "program": "VASP 6.6.1, with our DFT code for the band gap and the permittivities, and pydefect 0.10.1 for the correction", "known_error": "Seven anion vacancies' levels were 0.5 eV from measured ones on average."}, "notes": ["The remaining notes are on the crystal's structure and ground state.", "The gap in r²SCAN+rVV10 is typically 20 to 30% too narrow, by our tests."], "caution": "Some of these results are doubtful; see the notes after them.", "structure": {"cell": {"a": 7.746, "b": 11.295, "c": 12.222, "alpha": 90.31, "beta": 108.35, "gamma": 90}, "sites": [["Sb", "2i", 0.0511, 0.4671, 0.3536], ["Sb", "2i", 0.113, 0.3342, 0.9701], ["Sb", "2i", 0.1396, 0.8228, 0.5312], ["Sb", "2i", 0.2049, 0.96, 0.1508], ["Sb", "2i", 0.3083, 0.0334, 0.8532], ["Sb", "2i", 0.3606, 0.168, 0.473], ["Sb", "2i", 0.3928, 0.6721, 0.0293], ["Sb", "2i", 0.4448, 0.5336, 0.6462], ["Se", "2i", 0.0186, 0.1958, 0.7832], ["Se", "2i", 0.0961, 0.8691, 0.944], ["Se", "2i", 0.2711, 0.3048, 0.2863], ["S", "2i", 0.0633, 0.0613, 0.3783], ["S", "2i", 0.1461, 0.3757, 0.5458], ["S", "2i", 0.187, 0.5591, 0.1204], ["S", "2i", 0.2284, 0.6893, 0.7044], ["S", "2i", 0.3143, 0.4431, 0.8739], ["S", "2i", 0.3492, 0.6203, 0.4515], ["S", "2i", 0.3983, 0.1231, 0.0468], ["S", "2i", 0.4345, 0.9414, 0.6212], ["S", "2i", 0.4776, 0.8063, 0.2051]], "relaxed_in": "r²SCAN+rVV10", "starting_structure": "an ordered model of a disordered alloy, made by putting other elements into a structure from the Materials Project or the Crystallography Open Database and relaxing it with the learned potential PET-OMat"}, "values": {"host_band_gap_eV": 1.68, "stable_charges": [2, 0], "further_charges_may_be_stable": true, "transition_levels": [{"charges": "+2/0", "above_valence_band_eV": 1.06, "below_conduction_band_eV": 0.62}]}, "ground_state": {"method": "r²SCAN+rVV10", "program": "our DFT code", "energy_above_hull_meV_per_atom": 4, "magnetic_order": "none"}, "notes_on_the_results": {"notes": ["Charges from +2 to 0 were calculated, in a supercell of 80 atoms whose images lie 12.2 Å apart. There, at one mean-value k-point, away from Γ, VASP relaxed nine defect structures with PBEsol, and then, with r²SCAN+rVV10, the best at each charge that the defect held. A relaxation stops, often at its first step in the second functional, once it is predicted to gain under 4 meV more in the first or 8 meV in the second, and that gain is counted. One that runs out of steps may have up to 50 meV left. The size correction (after Kumagai and Oba) uses a static permittivity of 12 to 106 by axis. Of three sites it is on the one that is lowest at a charge of +2, by 0.07 and 0.43 eV in PBEsol. Its other charges were started only there, and on another site its levels may differ. Of the nine sites that S has, only three were calculated.", "VASP then ran HSE06 on three of the defect's structures and on the perfect cell, with the atoms held. Those are the states that were stable in r²SCAN or might become so, and the hybrid hasn't tested any other charge. The valence-band top is the perfect cell's highest level, moved by r²SCAN's step from its k-point to the true top, and the gap of 1.7 eV is HSE06's by our DFT code. These values leave out spin–orbit coupling, which narrows the ground state's gap by 0.04 eV.", "As the Fermi level rises through the gap, the defect's charge seems to go from +2 to 0. (+2/0) lies 1.06 eV above the valence-band top and 0.62 eV below the conduction-band bottom. It takes more than one electron at once (negative U), and there the charge +1 lies 0.19 eV higher. No negative state was found to be stable in the gap.", "Counting from the valence-band top, the study from r²SCAN+rVV10's energies, in the same gap, has (+2/0) at 0.99 eV.", "At a charge of +2, its 3 nearest Sb (at first 2.53 to 2.70 Å away) move by 0.2 to 0.6 Å outwards. At a charge of 0, its 3 nearest Sb (at first 2.53 to 2.70 Å away) move by up to 0.2 Å outwards and 0.4 Å inwards.", "No run was made at a negative charge, since the search stops where PBEsol shows no level of the defect's own for more electrons, so such a state isn't ruled out.", "The study in r²SCAN has these doubts, which the hybrid hasn't tested. A separate search, for the crystal's doping limits, found this defect lower, with a formation energy at the valence-band top of 2.45 eV at a charge of −1 and 3.49 eV at −2, though perhaps on another site. So a stable charge or a level may be missing or wrong here."]}, "run_times": {"this_property": ["Our DFT code, r²SCAN single point, 2 runs (40 atoms): 12 s (12 k-points) and 31 s (45 k-points) on 16 vCPUs (AMD EPYC).", "Our DFT code, r²SCAN single point with band energies, 6 runs (40 atoms): from 18 s (12 k-points, bands at 15 k-points) to 62 s (12 k-points, bands at 69 k-points) on 16 vCPUs (AMD EPYC), summing to 3.8 min.", "Our DFT code, HSE06 single point with band energies (40 atoms, 6 k-points, bands at 5 k-points): 7.8 min on 32 vCPUs (AMD EPYC).", "Our DFT code, r²SCAN DFPT Γ-point phonons, permittivity and Born charges with their ground state (40 atoms, 24 k-points, further k-points of its own for the field's response): 13 min on 16 vCPUs (AMD EPYC).", "Our DFT code, r²SCAN DFPT Γ-point phonons with their ground state (40 atoms, 90 k-points): 33 min on 16 vCPUs (AMD EPYC).", "pydefect, finite-size charge corrections, 12 runs: 3 to 6 s each on 4 vCPUs (AMD EPYC), summing to 40 s.", "Its runs, timed or not, include those on the perfect crystal, and the semilocal search for the defect's structures."]}}